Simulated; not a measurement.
{"formula": "LiCuRuF6", "space_group": "Pc", "property": "magnetic ground state among collinear orders", "method": {"name": "r²SCAN", "program": "dft", "known_error": "On insulators without a U in our tests, it told rightly whether a magnet has a net moment or is an antiferromagnet in 124 of 135, missed measured ordered moments by 0.4 μB on average, and gave an order to 9 of 22 that really have none. Its competing phases and elements may have used any of our builds. Put on one zero, their energies agreed within 0.13 meV per atom in nine of ten, but about one magnetic run in fifty ended in another state."}, "notes": ["The moments are spins alone, and a site's is that within a sphere whose radius is about 0.4 of its atom's shortest bond. That holds only a third to three quarters of a 4d or 5d ion's spin.", "A label such as F4 counts that element's sites, in the structure's order."], "caution": "Some of these results are doubtful; see the notes after them.", "values": {"magnetic_order": "ferromagnetic", "kind_of_order_is_decided_in_this_method": false, "net_moment_μB_per_formula_unit": 2.0, "magnetisation_T": 0.23, "site_moments_μB": {"Cu": 0.65, "Ru": 0.75, "F4": 0.06, "F1": 0.04, "F2": 0.04, "F5": 0.04, "F6": 0.05, "F3": 0.08}, "list_of_orders_from_another_structure_or_filling": [{"order": "spins opposed in none of the Cu–Ru pairs at 3.19 Å, half at 3.61 Å and all of the Cu–Cu pairs at 4.62 Å", "energy_meV_per_magnetic_atom": -26}, {"order": "spins opposed in none of the Cu–Ru pairs at 3.19 Å, half at 3.61 Å and half of the Cu–Cu pairs at 4.62 Å", "energy_meV_per_magnetic_atom": -26}, {"order": "spins opposed in all of the Cu–Ru pairs at 3.19 Å, half at 3.61 Å and all of the Cu–Cu pairs at 4.62 Å", "energy_meV_per_magnetic_atom": -17.2}, {"order": "parallel spins", "energy_meV_per_magnetic_atom": 0}, {"order": "Cu opposed to Ru (spins opposed in all of the Cu–Ru pairs at 3.19 Å, all at 3.61 Å and none of the Cu–Cu pairs at 4.62 Å) (0.6 μB on Ru)", "energy_meV_per_magnetic_atom": 1.3}]}, "structure": {"cell": {"a": 4.644, "b": 4.602, "c": 10.365, "beta": 114.15}, "sites": [["Li", "2a", 0, 0.2353, 0], ["Cu", "2a", 0.3278, 0.2509, 0.3315], ["Ru", "2a", 0.6641, 0.2637, 0.6672], ["F", "2a", 0.0188, 0.4571, 0.833], ["F", "2a", 0.3181, 0.0658, 0.5015], ["F", "2a", 0.3501, 0.4482, 0.1684], ["F", "2a", 0.6332, 0.043, 0.8277], ["F", "2a", 0.7044, 0.48, 0.5139], ["F", "2a", 0.9627, 0.0202, 0.1573]], "relaxed_in": "r²SCAN", "starting_structure": "a calculated one from the Alexandria database"}, "ground_state": {"method": "r²SCAN", "program": "dft", "energy_above_hull_meV_per_atom": 14}, "notes_on_the_results": {"notes": ["By their coarse meshes of k-points, the list's energies can be several meV off.", "The crystal's relaxation began in space group P4_2nm with 18 atoms in the primitive cell, and didn't keep that symmetry.", "The magnetic order is undecided, since an order that lay near or below parallel spins in rougher runs has no final run on this structure. The values are for the lowest that has one.", "This is the lowest state found from 16 collinear starts. The list's distances and energies, per Cu or Ru atom, are from rougher runs with fewer k-points, on the structure to which parallel spins first relaxed. With the two compared states relaxed and with the full k-points, the best other state (spins opposed in none of the Cu–Ru pairs at 3.19 Å, half at 3.61 Å and half of Cu–Cu at 4.62 Å) lies 4.9 meV per Cu or Ru atom higher. The list leaves out further states, from −16.7 up.", "Parallel spins gain 56 meV per Cu or Ru atom by a distortion that changes the crystal's symmetry, to which an opposed order led.", "Another order, which lay 26 meV per Cu or Ru atom below parallel spins in the rougher runs, has no final run on this state's structure. So their lead may be smaller.", "The list is from before parallel spins gained 56 meV per Cu or Ru atom, so its differences hold much of that gain, and aren't couplings of the spins.", "Without a U, the gap in r²SCAN of a compound with moments on an open d shell can be several times too narrow.", "The ground state leaves out spin–orbit coupling, which is strong on Ru, and can change or remove the moments, and with them the order and any gap."]}}